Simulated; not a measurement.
{"conductor": "RuAl (CsCl type)", "boundary": "Σ7 (321)[-111] symmetric tilt boundary", "disorientation_deg": 38.2, "guest": "Cl in place of Al", "series": ["The resistance that guests add to the Σ7 (321)[-111] symmetric tilt boundary of RuAl (CsCl type)", "The resistance that Cl adds to conductors' grain boundaries"], "method": "Landauer transmission at zero bias between two semi-infinite perfect crystals, from plane-wave PAW DFT in our DFT code, in r²SCAN, PBEsol and LAK (the meta-GGA of Lebeda, Aschebrock and Kümmel), all on one structure. The junction's potential comes from a slab of 122 atoms, with about 15 Å or more of each crystal, k-points that span 38 Å or more, a Gaussian smearing of 0.1 eV and no search for lower electronic states. Each crystal's potential comes from a bulk run of its own. The plane waves fade out smoothly around 450 eV in r²SCAN, 390 eV in PBEsol and 570 eV in LAK. The conductance per area, G, is averaged over the electrons' energies at 300 K, with the atoms at rest, and is summed over 476 inequivalent k-points in r²SCAN, which the program refined. With G₁ and G₂ the perfect crystals' ballistic conductances, the specific resistance is 1/G − (1/G₁ + 1/G₂)/2, a formula that takes the arriving electrons' directions to be randomised. 1 fΩ m² is 10⁻¹⁵ Ω m². Those sizes and methods are of the cell with 3.0 guests per nm². The clean boundary has the same cutoffs, in its own repeat.", "structure_found_by": "The clean boundary is flat, ordered and at 0 K. 764 trials on interatomic potentials, ranked by the learned potential PET-MAD, proposed its forms, at the crystal's own composition. r²SCAN relaxed the best in a periodic bicrystal, whose boundaries are about 12 Å apart, and this is the lowest that ended soundly, or the simplest that ties with it. It was then set between two perfect crystals at r²SCAN's lattice, which were held at the offset of that bicrystal's grains, and r²SCAN relaxed the 19 Å between them again, in a slab with about 7 Å or more of each. At 1.0 guests per nm², a learned potential proposed the guest's sites, r²SCAN relaxed 12 of them, and the lowest sound one was taken. Each denser cell starts from that site in a smaller repeat, with no new search, so it needn't be the lowest form at its coverage, and whether it would form wasn't calculated. Every cell was relaxed as a bicrystal with guests at one of its two boundaries, whose grains could part and slide, and then between perfect crystals as the clean one was. The guests are an ordered array, and not a random one. The dilute guest had no moment over 0.1 μB, so no cell has spin.", "tests": "On 15 ordered grain boundaries in 11 conductors, 25 Å of each crystal in the slab changed the resistance by at most 0.5%. Relaxing a region about 10 Å thicker around each of those boundaries changed its resistance by at most 2%. As a second code, SIESTA with TBtrans repeated 200 of our smaller ordered boundaries in PBEsol, on the same structures and by the same formula. Of those, 95 had a guest, and 183 were drawn at random. It gave no result on 2 more. Our DFT code's whole resistance differed from SIESTA's by a median 1.3%, and by at most 20%. In seven null tests, in which the guest was the host's own atom in a shaken supercell, the resistance came within 1.5% of the clean boundary's, and our margin for a real change is twice that. Without the refined run, what the guests add in the main method moved by a median 0.2% of the clean boundary's resistance, and by at most 3%, in 51 cells of 19 cases. A null test at copper's coherent twin was then 3.6% off, so without that run the margin is 7% at a boundary that reflects under a tenth.", "lab_check": "We found no usable measurement of what a known amount of an impurity adds to a boundary's resistance. On elemental metals' clean boundaries this method missed its lab check, as in earlier studies, since real polycrystals resisted up to several times as much.", "the_dilute_site": {"about": "In r²SCAN, PBEsol and RPBE, on r²SCAN's structures, scaled to each method's lattice, at a fixed length and at 0 K. A negative energy favours the boundary over the guest's lowest such site in the bulk. In 20 tests, twice the area moved such an energy by about 0.04 eV on average (3 to 6% of the mean size), and by 0.2 eV at most. The lab check above isn't of these energies.", "sort": "in place of Al", "distance_from_the_boundary's_plane_A": 1.18, "segregation_energy_eV": {"r²SCAN": -1.09, "PBEsol": -0.91, "RPBE": -1.06}}, "by_coverage": [{"guests_per_nm2": 1.0, "guests'_spacing_along_their_rows_and_between_those_A": [9.4, 10.6], "doubts": ["Some of these results are doubtful; see the notes after them."], "results": {"r²SCAN": {"specific_resistance_fOhm_m2": 1.25, "conductance_per_fOhm_m2": 0.5043, "perfect_crystal's_ballistic_conductance_per_fOhm_m2": 1.37, "percent_of_channels_reflected": 63.1, "program's_estimate_of_the_k_sum's_error_in_the_conductance_percent": 0.9}, "PBEsol": {"specific_resistance_fOhm_m2": 1.18, "conductance_per_fOhm_m2": 0.5229, "perfect_crystal's_ballistic_conductance_per_fOhm_m2": 1.37, "percent_of_channels_reflected": 61.8, "program's_estimate_of_the_k_sum's_error_in_the_conductance_percent": 0.7}, "LAK": {"specific_resistance_fOhm_m2": 1.33, "conductance_per_fOhm_m2": 0.484, "perfect_crystal's_ballistic_conductance_per_fOhm_m2": 1.36, "percent_of_channels_reflected": 64.5, "program's_estimate_of_the_k_sum's_error_in_the_conductance_percent": 0.7}}, "clean_boundary's_specific_resistance_fOhm_m2": {"r²SCAN": 1.12, "PBEsol": 1.07, "LAK": 1.18}, "added_resistance_fOhm_m2": {"r²SCAN": 0.13, "PBEsol": 0.11, "LAK": 0.15}, "added_as_percent_of_the_clean": {"r²SCAN": 12, "PBEsol": 10, "LAK": 13}, "agreement": "All 3 methods with a value have it raise the resistance, by 10% to 13%.", "in_r²SCAN": {"guest's_neighbours_within_1.25_times_its_shortest_bonds_A": {"Ru": [2.31, 2.32, 2.35, 2.61, 2.66], "Al": [2.74, 2.85]}, "widening_over_the_clean_boundary_A": 0.03, "grains'_slide_from_the_start_A": 0.03, "largest_change_in_a_distance_under_3.5_A_from_the_start_A": 0.06, "guest's_Bader_charge_e": -0.61}, "notes_on_the_results": {"doubts": ["In r²SCAN and PBEsol and LAK this cell or the clean one lacks the second, refined self-consistent run, so their difference is less sure."]}}, {"guests_per_nm2": 3.0, "guests'_spacing_along_their_rows_and_between_those_A": [5.2, 6.5], "doubts": ["Some of these results are doubtful; see the notes after them."], "results": {"r²SCAN": {"specific_resistance_fOhm_m2": 1.68, "conductance_per_fOhm_m2": 0.4149, "perfect_crystal's_ballistic_conductance_per_fOhm_m2": 1.37, "percent_of_channels_reflected": 69.7, "program's_estimate_of_the_k_sum's_error_in_the_conductance_percent": 0.7}, "PBEsol": {"specific_resistance_fOhm_m2": 1.53, "conductance_per_fOhm_m2": 0.4428, "perfect_crystal's_ballistic_conductance_per_fOhm_m2": 1.37, "percent_of_channels_reflected": 67.6, "program's_estimate_of_the_k_sum's_error_in_the_conductance_percent": 0.6}, "LAK": {"specific_resistance_fOhm_m2": 1.81, "conductance_per_fOhm_m2": 0.3925, "perfect_crystal's_ballistic_conductance_per_fOhm_m2": 1.36, "percent_of_channels_reflected": 71.2, "program's_estimate_of_the_k_sum's_error_in_the_conductance_percent": 0.7}}, "clean_boundary's_specific_resistance_fOhm_m2": {"r²SCAN": 1.12, "PBEsol": 1.07, "LAK": 1.18}, "added_resistance_fOhm_m2": {"r²SCAN": 0.56, "PBEsol": 0.46, "LAK": 0.64}, "added_as_percent_of_the_clean": {"r²SCAN": 50, "PBEsol": 43, "LAK": 54}, "agreement": "All 3 methods with a value have it raise the resistance, by 43% to 54%.", "in_r²SCAN": {"guest's_neighbours_within_1.25_times_its_shortest_bonds_A": {"Ru": [2.34, 2.35, 2.4, 2.41, 2.82], "Al": [2.62, 2.77]}, "widening_over_the_clean_boundary_A": 0.1, "grains'_slide_from_the_start_A": 1.02, "largest_change_in_a_distance_under_3.5_A_from_the_start_A": 1.25, "guest's_Bader_charge_e": -0.66}, "notes_on_the_results": {"doubts": ["From its start at the searched site the grains slid by 1.0 Å, and neighbours' distances changed by up to 1.2 Å. So the boundary has changed its form, and the added resistance includes that.", "In r²SCAN and PBEsol and LAK this cell or the clean one lacks the second, refined self-consistent run, so their difference is less sure."]}}], "the_boundary": {"about": "In r²SCAN, for the clean boundary in the periodic bicrystal. A bond joins unlike atoms within 3.23 Å. An atom is disturbed if its neighbours lie, as a root mean square, over a tenth of the shortest bond from their places in either grain.", "lattice_constants_A": [2.983, 2.983, 2.983], "energy_J_m2": 1.542, "excess_volume_A3_per_A2": 0.24, "repeat's_area_A2": 33.3, "the_boundary's_plane_is": "no mirror or glide plane", "disturbed_atoms_per_nm2": 36.0, "net_bonds_missing_per_nm2": 9.0, "shortest_distances_A": {"bicrystal": {"Al–Al": 2.7, "Al–Ru": 2.43, "Ru–Ru": 2.59}, "bulk": {"Al–Al": 2.98, "Al–Ru": 2.58, "Ru–Ru": 2.98}}}, "structure_at_3.0_guests_per_nm2": {"guest's_place_among_the_atoms_between_counted_from_0": 24, "repeat_in_the_plane_A": [[5.1668, 0.0, 0.0], [1.7223, 6.4441, 0.0]], "lower_crystal": {"fills_the_heights_below_A": 3.243, "vectors_A": [[-5.1668, 0.0, 0.0], [-1.7223, -6.4441, 0.0], [1.7223, 2.3015, 0.7972]], "atoms_A": [["Ru", 1.781, 6.262, 6.033], ["Al", 2.642, 6.723, 8.425]]}, "atoms_between_A": [["Al", 6.079, 5.804, 3.639], ["Ru", 3.5, 5.801, 3.636], ["Al", 0.922, 1.664, 4.444], ["Ru", 3.505, 1.665, 4.443], ["Al", 2.642, 3.966, 5.246], ["Ru", 5.223, 3.965, 5.237], ["Al", 4.344, 6.266, 6.017], ["Ru", 1.761, 6.269, 6.022], ["Ru", 1.775, 2.134, 6.84], ["Al", 4.365, 2.129, 6.849], ["Al", 6.095, 4.427, 7.635], ["Ru", 3.513, 4.426, 7.642], ["Al", 0.897, 0.276, 8.382], ["Ru", 3.473, 0.27, 8.391], ["Al", 2.691, 2.617, 9.236], ["Ru", 5.268, 2.589, 9.273], ["Ru", 1.811, 4.899, 10.047], ["Al", 4.383, 4.862, 10.065], ["Al", 4.402, 0.721, 10.629], ["Ru", 1.843, 0.77, 10.787], ["Al", 0.917, 3.155, 11.657], ["Ru", 3.465, 3.0, 11.785], ["Al", 2.685, 5.342, 12.344], ["Ru", 5.222, 5.485, 12.534], ["Cl", 4.267, 1.22, 13.194], ["Ru", 1.914, 1.163, 13.275], ["Ru", 1.772, 3.821, 14.16], ["Al", 4.321, 3.954, 14.305], ["Ru", 5.37, 1.688, 15.206], ["Al", 2.768, 1.782, 15.458], ["Ru", 5.352, 5.852, 15.712], ["Al", 2.741, 5.821, 15.804], ["Ru", 3.606, 3.622, 16.711], ["Al", 1.009, 3.596, 16.734], ["Al", 4.393, 1.254, 17.567], ["Ru", 1.792, 1.245, 17.571], ["Ru", 1.861, 5.426, 18.27], ["Al", 4.472, 5.434, 18.275], ["Al", 2.694, 3.123, 19.107], ["Ru", 5.274, 3.126, 19.108], ["Al", 0.96, 0.814, 19.938], ["Ru", 3.55, 0.818, 19.923], ["Al", 6.155, 4.961, 20.686], ["Ru", 3.567, 4.961, 20.694], ["Al", 4.426, 2.666, 21.502], ["Ru", 1.846, 2.66, 21.509]], "upper_crystal": {"fills_the_heights_above_A": 21.905, "vectors_A": [[5.1668, 0.0, 0.0], [1.7223, 6.4441, 0.0], [-1.7223, -2.3015, 0.7972]], "atoms_A": [["Ru", 3.567, -0.566, 15.925], ["Al", 2.706, -1.026, 18.317]]}}, "run_times": ["r²SCAN relaxation between two leads, in our DFT code (82 atoms): 14 s on one H200.", "r²SCAN relaxation of a bicrystal and its third vector, in our DFT code (180 atoms): 18 s on one H100.", "r²SCAN relaxation of a bicrystal and its third vector, in our DFT code (180 atoms): 147 s on 32 vCPUs (AMD EPYC).", "r²SCAN relaxation between two leads, in our DFT code (246 atoms): 22 s on one H100.", "r²SCAN transmission in our DFT code, 2 runs (122 to 366 atoms): 71 to 461 s each on one H100.", "PBEsol transmission in our DFT code, 2 runs (122 to 366 atoms): 72 to 430 s each on one H100.", "LAK transmission in our DFT code, 2 runs (122 to 366 atoms): 97 to 586 s each on one H100.", "r²SCAN transmission in our DFT code (122 atoms): 1,322 s on 32 vCPUs (Intel Xeon).", "PBEsol transmission in our DFT code (122 atoms): 1,367 s on 32 vCPUs (AMD EPYC 9755).", "LAK transmission in our DFT code (122 atoms): 1,176 s on 32 vCPUs (Intel Xeon).", "r²SCAN relaxation of a bicrystal and its third vector, in our DFT code, 2 runs (60 atoms): 143 to 204 s each on 16 vCPUs (AMD EPYC 9755).", "r²SCAN relaxation between two leads, in our DFT code (82 atoms): 80 s on 32 vCPUs (AMD EPYC 9755)."]}